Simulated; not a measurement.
{"formula": "LiBi4Nb3O14", "space_group": "C2/c", "property": "electric field gradients and quadrupole couplings", "method": {"name": "r²SCAN", "program": "dft", "known_error": "In our tests on 74 crystals, 83 quadrupole couplings of various elements lay typically 10% from the measured ones, and within 25% four times in five, though small ones can be far off."}, "notes": ["The gradients are for atoms at rest. Vzz is the tensor's principal value of largest size. A coupling is the size of eQVzz/h, for the isotope's tabulated quadrupole moment Q (Stone, IAEA, INDC(NDS)-0833, 2021, and for Bi arXiv:2503.19488). A site's number counts its element's sites in the structure's order. The gradients are calculated with harder PAW data than usual, which can change the gradients at elements other than Bi by about a tenth.", "Spin–orbit coupling is left out, which can move the gradients at and beside Bi. In our tests it moved some heavy elements' by next to nothing, and Bi's in Bi₂Se₃ by over half.", "The remaining notes are on the crystal's structure and ground state.", "With spin–orbit coupling a gap in r²SCAN is usually too narrow, so it needn't be nearer the real one than the gap without."], "caution": "Some of these results are doubtful; see the notes after them.", "values": {"sites": {"Li": {"Vzz_1e21_V_per_m2": -0.195, "asymmetry": 0.07, "isotope": "7Li", "quadrupole_coupling_size_MHz": 0.189, "highest_NQR_line_MHz": 0.094}, "Bi1": {"Vzz_1e21_V_per_m2": -55.9, "asymmetry": 0.35, "Vzz_axis": "at 37° to its shortest bond (to O)", "isotope": "209Bi", "quadrupole_coupling_size_MHz": 570, "highest_NQR_line_MHz": 94.1}, "Bi2": {"Vzz_1e21_V_per_m2": -20.1, "asymmetry": 0.65, "Vzz_axis": "at 53° to its shortest bond (to O)", "isotope": "209Bi", "quadrupole_coupling_size_MHz": 205, "highest_NQR_line_MHz": 33.0}, "Nb1": {"Vzz_1e21_V_per_m2": -2.06, "asymmetry": 0.3, "isotope": "93Nb", "quadrupole_coupling_size_MHz": 15.9, "highest_NQR_line_MHz": 2.63}, "Nb2": {"Vzz_1e21_V_per_m2": 4.34, "asymmetry": 0.54, "isotope": "93Nb", "quadrupole_coupling_size_MHz": 33.6, "highest_NQR_line_MHz": 5.46}, "O1": {"Vzz_1e21_V_per_m2": 2.69, "asymmetry": 0.31, "isotope": "17O", "quadrupole_coupling_size_MHz": 1.67, "highest_NQR_line_MHz": 0.491}, "O2": {"Vzz_1e21_V_per_m2": 5.29, "asymmetry": 0.75, "isotope": "17O", "quadrupole_coupling_size_MHz": 3.27, "highest_NQR_line_MHz": 0.903}, "O3": {"Vzz_1e21_V_per_m2": -1.7, "asymmetry": 0.63, "isotope": "17O", "quadrupole_coupling_size_MHz": 1.05, "highest_NQR_line_MHz": 0.296}, "O4": {"Vzz_1e21_V_per_m2": -1.39, "asymmetry": 0.18, "isotope": "17O", "quadrupole_coupling_size_MHz": 0.861, "highest_NQR_line_MHz": 0.257}, "O5": {"Vzz_1e21_V_per_m2": -3.02, "asymmetry": 0.98, "isotope": "17O", "quadrupole_coupling_size_MHz": 1.87, "highest_NQR_line_MHz": 0.497}, "O6": {"Vzz_1e21_V_per_m2": -1.93, "asymmetry": 0.28, "isotope": "17O", "quadrupole_coupling_size_MHz": 1.2, "highest_NQR_line_MHz": 0.353}, "O7": {"Vzz_1e21_V_per_m2": 2.59, "asymmetry": 0.32, "isotope": "17O", "quadrupole_coupling_size_MHz": 1.6, "highest_NQR_line_MHz": 0.472}}}, "structure": {"cell": {"a": 13.081, "b": 7.699, "c": 12.184, "beta": 101.71}, "sites": [["Li", "4e", 0, 0.0295, 0.25], ["Bi", "8f", 0.1162, 0.108, 0.0071], ["Bi", "8f", 0.1167, 0.3591, 0.4787], ["Nb", "4e", 0, 0.63, 0.25], ["Nb", "8f", 0.2481, 0.1251, 0.7598], ["O", "8f", 0.0033, 0.3554, 0.9148], ["O", "8f", 0.0174, 0.0911, 0.4105], ["O", "8f", 0.1075, 0.167, 0.7799], ["O", "8f", 0.1114, 0.4665, 0.2707], ["O", "8f", 0.2018, 0.147, 0.5874], ["O", "8f", 0.2036, 0.1463, 0.2173], ["O", "8f", 0.2091, 0.4468, 0.0885]], "relaxed_in": "r²SCAN", "starting_structure": "a measured one from the Crystallography Open Database"}, "ground_state": {"method": "r²SCAN", "program": "dft", "energy_above_hull_meV_per_atom": 0, "magnetic_order": "none"}, "notes_on_the_results": {"notes": ["By Löwdin's projections, Bi1's p orbital along the axis of Vzz holds 0.62 electrons, and the two across it 0.49 each on average; Bi2's p orbital along the axis of Vzz holds 0.56 electrons, and the two across it 0.50 each on average. These counts move charge from anions to cations, so they compare only between sites with like neighbours, and to about 0.03 electron. In our tests an imbalance of under 0.2 electron followed the gradient poorly.", "Where the asymmetry is near 1, Vzz's sign and axis say little.", "The remaining notes are on the crystal's structure and ground state.", "The ground state's band edges weren't searched for again with spin–orbit coupling, so its gap with that may be too wide.", "Without spin–orbit coupling, a wide gap in r²SCAN of an oxide of Bi is typically within about 10% of the measured edge of absorption."]}, "run_times": {"this_property": ["r²SCAN single point with electric field gradients (44 atoms, 64 k-points, 800 eV cutoff): 92 s on 16 vCPUs (AMD EPYC).", "r²SCAN single point (44 atoms, 64 k-points): 38 s on 16 vCPUs (AMD EPYC).", "Together these used 35 vCPU-minutes."]}}